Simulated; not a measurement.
{"material": "Fm-3m NbN(100) on Pm-3m CoAl(100)", "family": "joints between two conductors", "design": {"substrate": "CoAl", "film": "NbN", "fit": 1}, "method": "One abrupt interface between two stoichiometric slabs in vacuum, at 0 K, with the film strained to the substrate. Indices are on the axes of each space group's standard setting. Each crystal was relaxed beforehand in r²SCAN+rVV10 in VASP. The learned potential PET-MAD ranked its faces and endings, and with D3 chose the arrangement, and but for magnetic metals and some other magnets set the film's thinning and inner displacements and each slab's far face, which DFT holds as they are. r²SCAN+rVV10 in our DFT code (PAW, 480 eV, dipole correction) relaxed up to 6 Å on each side of the interface, and the same atoms of each slab alone, for up to three pairs of endings. The values are those of the pair with the highest work of separation less the cost of its two cuts, which is the potential's less what the bare slabs gain in DFT.", "check_against_measurements": {"summary": "The works were compared with published values for 30 pairs. The 6 pairs of solid elements, whose values rest on estimated surface energies, were 0.27 J/m² off (root mean square), but the 24 of a metal on a carbide, nitride or boride, mostly measured as liquid drops and then raised by 28% (the median by which the solid metals' calculated surface energies exceed their liquids' measured surface tensions), were 1.3 J/m² too high on average, and their differences hardly beat predicting none (1.15 against 1.26 J/m²). The work functions of 41 faces, nearly all of elements, were 0.31 eV off, and 0.11 eV too low on average. Works between other compounds, and the distance, are unchecked. About a fifth of the library was added after this comparison: most of its magnets, ordered alloys and semimetals, every crystal of over 24 atoms, and those with Pr, Nd or a noble gas.", "properties": {"work of separation": {"bar": "missed, with an error in a change of 1.18 J/m², against a bar of 0.45 and 1.44 for predicting no change", "least_change_taken_as_resolved": "1.45 J/m²"}, "contact potential": {"bar": "missed, with an error in a change of 0.41 eV, against a bar of 0.30 and 0.82 for predicting no change", "least_change_taken_as_resolved": "0.45 eV"}}}, "warnings": ["Nothing tests how far the two crystals would react in time, or whether this interface could be grown. Other faces, endings or oxygen contents can give very different values."], "substrate": {"formula": "CoAl", "space_group": "Pm-3m", "lattice_lengths_A": [2.817, 2.817, 2.817], "face": "(100)", "cells_in_the_ending": 1, "outer_planes_before_relaxing": "Co, Al at 1.4 Å, Co at 2.8 Å", "on_the_relaxed_bare_face": "each element's outermost atom lies at a depth of 0.0 Å for Co and 1.3 Å for Al", "bare_work_function_eV": 4.32}, "film": {"formula": "NbN", "space_group": "Fm-3m", "lattice_lengths_A": [4.404, 4.404, 4.404], "face": "(100)", "cells_in_the_ending": 1, "outer_planes_before_relaxing": "NbN, NbN at 2.2 Å", "on_the_relaxed_bare_face": "each element's outermost atom lies at a depth of 0.0 Å for N and 0.3 Å for Nb", "note": "The lattice lengths are the unstrained crystal's, and the bare levels the strained film's.", "bare_work_function_eV": 3.06}, "fit": "4 cells of NbN(100) on 5 of CoAl(100), with [01-1] along [012], in 39.7 Å² and 98 atoms; the film is strained by +1.1% and +1.1% in the plane and −0.1% along its normal", "values": {"work_of_separation_J_per_m2": 4.09, "shortest_distance_across_A": 1.95, "contact_potential_eV": -1.26}, "standard_errors": {}, "definitions": {"work_of_separation_J_per_m2": "The energy to part the interface into two relaxed slabs, with the film still strained.", "shortest_distance_across_A": "The shortest distance between an atom of the substrate and one of the film.", "contact_potential_eV": "The film's work function less the substrate's, on the bare faces that join."}, "search": ["the learned potential PET-MAD, with D3's dispersion, relaxed 32 placings of 2 pairs of endings, and has a work of separation of 4.09 J/m² for this one", "CoAl ends, before relaxing and in one cell of its face, in Co, Al at 1.4 Å, Co at 2.8 Å", "NbN ends, before relaxing and in one cell of its face, in NbN, NbN at 2.2 Å"], "other_endings": [], "bonding": "shortest distance across 1.95 Å (N–Co, the film's atom first); contacts within 1.17 times their covalent radii and 0.7 Å of both atoms' shortest: N–Co 10.1 per nm² at 1.95–1.96 Å, Nb–Co 22.7 per nm² at 2.10–2.59 Å, Nb–Al 2.5 per nm² at 3.13 Å", "structure": {"cell_A": [[2.817, 5.633, 0.0], [-5.633, 2.817, 0.0], [0.0, 0.0, 40.32]], "symbols": "Al Co Al Co Al Co Al Co Al Co Al Co Al Co Al Co Al Co Al Co Al Co Al Co Al Co Al Co Al Co Al Co Al Co Al Co Al Co Al Co Al Co Al Co Al Co Al Co Al Co Nb N Nb N Nb N Nb N Nb N Nb N Nb N Nb N Nb N Nb N Nb N Nb N Nb N Nb N Nb N Nb N Nb N Nb N Nb N Nb N Nb N Nb N Nb N Nb N", "substrate_atoms": 50, "positions_from_the_learned_potential_A": [[-1.41, 4.23, 7.39], [-2.82, 2.82, 8.71], [-1.41, 4.22, 10.16], [-2.82, 2.82, 11.56], [-1.41, 4.22, 12.96], [-2.82, 2.82, 14.37], [-1.4, 4.21, 15.77], [-2.86, 2.82, 17.19], [-1.35, 4.08, 18.58], [-3.2, 2.58, 20.11], [-1.41, 7.04, 7.39], [-2.82, 5.63, 8.71], [-1.41, 7.04, 10.16], [-2.82, 5.63, 11.56], [-1.41, 7.04, 12.96], [-2.82, 5.63, 14.37], [-1.42, 7.04, 15.77], [-2.81, 5.59, 17.19], [-1.54, 6.99, 18.59], [-2.56, 5.23, 20.11], [-4.23, 4.23, 7.39], [2.82, 5.63, 8.71], [-4.23, 4.22, 10.16], [-5.63, 2.82, 11.56], [-4.22, 4.22, 12.96], [0.0, 0.0, 14.37], [-4.22, 4.23, 15.76], [0.0, 0.05, 17.18], [-4.22, 4.23, 18.67], [-0.23, 0.41, 20.1], [1.41, 4.23, 7.39], [-0.0, 2.82, 8.71], [1.41, 4.22, 10.16], [0.0, 2.82, 11.56], [1.41, 4.22, 12.96], [-0.0, 2.82, 14.37], [1.42, 4.23, 15.77], [0.05, 2.81, 17.19], [1.53, 4.29, 18.56], [0.44, 3.07, 20.12], [-1.41, 1.41, 7.39], [-0.0, 5.63, 8.71], [-1.41, 1.41, 10.16], [0.0, 5.63, 11.56], [-1.41, 1.41, 12.96], [-0.0, 5.63, 14.37], [-1.41, 1.42, 15.77], [-0.0, 5.63, 17.09], [-1.47, 1.53, 18.57], [-0.01, 5.63, 19.66], [-0.68, 0.72, 32.66], [0.02, 5.65, 32.93], [0.03, 5.65, 30.74], [-0.68, 0.72, 30.57], [-0.68, 0.71, 28.41], [0.02, 5.64, 28.41], [0.14, 5.86, 26.23], [-0.54, 0.9, 26.29], [-0.78, 0.66, 24.16], [-0.06, 5.59, 24.02], [0.06, 5.67, 21.79], [-0.7, 0.74, 21.95], [0.72, 3.53, 32.66], [-1.39, 2.83, 32.93], [-1.38, 2.84, 30.74], [0.73, 3.54, 30.57], [0.72, 3.53, 28.41], [-1.39, 2.83, 28.41], [-1.56, 2.91, 26.19], [0.53, 3.63, 26.28], [0.85, 3.55, 24.15], [-1.28, 2.85, 23.93], [-1.37, 2.87, 21.68], [0.78, 3.58, 21.96], [-3.5, 2.13, 32.66], [-2.79, 7.05, 32.93], [-2.79, 7.06, 30.74], [-3.49, 2.13, 30.57], [-3.5, 2.12, 28.41], [-2.8, 7.05, 28.41], [-2.97, 7.13, 26.18], [-3.7, 2.23, 26.29], [-3.37, 2.14, 24.16], [-2.69, 7.07, 23.93], [-2.75, 7.06, 21.68], [-3.48, 2.12, 21.96], [-2.09, 4.94, 32.66], [-4.2, 4.24, 32.93], [-4.2, 4.24, 30.74], [-2.08, 4.95, 30.57], [-2.09, 4.94, 28.41], [-4.21, 4.23, 28.41], [-4.09, 4.45, 26.21], [-1.95, 5.12, 26.29], [-2.18, 4.9, 24.15], [-4.28, 4.19, 23.99], [-4.21, 4.24, 21.8], [-2.06, 4.93, 21.96]], "relaxed_positions_A": [[-1.41, 4.23, 7.39], [-2.82, 2.82, 8.71], [-1.41, 4.22, 10.16], [-2.82, 2.82, 11.56], [-1.41, 4.22, 12.96], [-2.82, 2.82, 14.37], [-1.4, 4.21, 15.79], [-2.87, 2.82, 17.21], [-1.36, 4.09, 18.61], [-3.2, 2.58, 20.12], [-1.41, 7.04, 7.39], [-2.82, 5.63, 8.71], [-1.41, 7.04, 10.16], [-2.82, 5.63, 11.56], [-1.41, 7.04, 12.96], [-2.82, 5.63, 14.37], [-1.42, 7.04, 15.79], [-2.81, 5.59, 17.21], [-1.54, 6.99, 18.6], [-2.58, 5.25, 20.13], [-4.23, 4.23, 7.39], [2.82, 5.63, 8.71], [-4.23, 4.22, 10.16], [-5.63, 2.82, 11.56], [-4.22, 4.22, 12.96], [0.0, 0.0, 14.37], [-4.22, 4.23, 15.78], [-0.0, 0.05, 17.21], [-4.22, 4.23, 18.7], [-0.24, 0.4, 20.12], [1.41, 4.23, 7.39], [-0.0, 2.82, 8.71], [1.41, 4.22, 10.16], [0.0, 2.82, 11.56], [1.41, 4.22, 12.96], [0.0, 2.82, 14.37], [1.42, 4.23, 15.79], [0.05, 2.82, 17.21], [1.54, 4.28, 18.6], [0.4, 3.06, 20.13], [-1.41, 1.41, 7.39], [-0.0, 5.63, 8.71], [-1.41, 1.41, 10.16], [0.0, 5.63, 11.56], [-1.41, 1.41, 12.96], [0.0, 5.63, 14.37], [-1.41, 1.42, 15.79], [-0.0, 5.63, 17.12], [-1.47, 1.54, 18.6], [0.0, 5.63, 19.71], [-0.73, 0.68, 32.69], [-0.02, 5.61, 32.96], [-0.01, 5.62, 30.76], [-0.72, 0.69, 30.59], [-0.73, 0.68, 28.44], [-0.02, 5.6, 28.44], [0.07, 5.79, 26.28], [-0.56, 0.62, 26.33], [-0.79, 0.75, 24.21], [-0.03, 5.59, 24.06], [-0.01, 5.65, 21.81], [-0.72, 0.73, 21.99], [0.68, 3.5, 32.69], [-1.43, 2.79, 32.96], [-1.42, 2.8, 30.76], [0.69, 3.5, 30.59], [0.68, 3.49, 28.44], [-1.43, 2.79, 28.44], [-1.5, 2.65, 26.21], [0.53, 3.6, 26.33], [0.78, 3.5, 24.21], [-1.39, 2.87, 23.96], [-1.41, 2.84, 21.7], [0.71, 3.53, 21.99], [-3.54, 2.09, 32.69], [-2.84, 7.02, 32.96], [-2.83, 7.02, 30.76], [-3.53, 2.09, 30.59], [-3.54, 2.08, 28.44], [-2.84, 7.01, 28.44], [-2.91, 6.88, 26.21], [-3.69, 2.18, 26.33], [-3.43, 2.09, 24.21], [-2.8, 7.1, 23.96], [-2.83, 7.06, 21.7], [-3.54, 2.12, 21.99], [-2.13, 4.91, 32.69], [-4.24, 4.2, 32.96], [-4.24, 4.21, 30.76], [-2.13, 4.91, 30.59], [-2.14, 4.9, 28.44], [-4.25, 4.2, 28.44], [-4.16, 4.38, 26.28], [-1.97, 4.84, 26.34], [-2.2, 5.0, 24.21], [-4.25, 4.19, 24.03], [-4.23, 4.22, 21.83], [-2.12, 4.93, 22.0]], "largest_force_eV_per_A": 0.07}, "run_times": ["structure search with the learned potential PET-MAD and D3 (98 atoms): 170 s on 16 vCPUs (AMD EPYC).", "r²SCAN+rVV10 relaxation of a slab in our DFT code, 3 runs (48 to 98 atoms): 89 to 1,020 s each on 16 vCPUs (AMD EPYC).", "r²SCAN+rVV10 single point of a slab in our DFT code, 3 runs (48 to 98 atoms): 51 to 192 s each on 16 vCPUs (AMD EPYC, Intel Xeon)."]}